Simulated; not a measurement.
{"formula": "Ba2MnIrO6", "space_group": "Fm-3m", "property": "lattice thermal conductivity", "of": {"temperature_K": 600}, "method": {"name": "the phonons' Boltzmann equation with three-phonon, four-phonon and isotope scattering but none by spins, and wave-like tunnelling between branches, on forces from r²SCAN+U", "program": "The DFT code, phono3py 4.13 and FourPhonon 1.3, with our own scripts for the force constants", "known_error": "In our tests near 300 K, some in PBEsol, crystals that were too anharmonic for this method or had imaginary modes came out at 0.3 to 4 times the measured value."}, "notes": ["The crystal is taken as perfectly ordered, and any mixing of its elements on one kind of site, as in a solid solution, would usually lower the conductivity, and greatly if their masses differ widely.", "The forces are those of the ferrimagnetic state that was calculated, at 0 K. Heat that the spins carry is left out, and so is their scattering of phonons. That scattering would lower the lattice's part, above all where the spins are disordered. In our test at 300 K, MnF₂, MnO and MnTe, and NiO and Fe₂O₃ with a U, came out at 0.7 to 1.4 times their measured conductivities, but Cr₂O₃ at 3.4 times.", "Wavevectors q are in the reciprocal axes of the conventional cell.", "The values leave out spin–orbit coupling.", "The remaining notes are on the crystal's structure and ground state.", "With spin–orbit coupling a gap in r²SCAN+U is usually too narrow, so it needn't be nearer the real one than the gap without.", "The magnetic orders were compared without spin–orbit coupling, which is strong on Ir, and can change which is lowest.", "r²SCAN+U can choose the wrong magnetic order, or give one to a crystal that really has none."], "caution": "Some of these results are doubtful; see the notes after them.", "structure": {"cell": {"a": 8.161}, "sites": [["Ba", "8c", 0.25, 0.25, 0.25], ["Mn", "4a", 0, 0, 0], ["Ir", "4b", 0.5, 0.5, 0.5], ["O", "24e", 0.2622, 0, 0]], "relaxed_in": "r²SCAN+U (U = 1.7 eV on Mn)", "starting_structure": "a calculated one from the Alexandria database"}, "values": {"conductivity_W_per_m_K": null}, "ground_state": {"method": "r²SCAN+U", "program": "dft", "energy_above_hull_meV_per_atom": 21, "magnetic_order": "ferrimagnetic"}, "notes_on_the_results": {"notes": ["The conductivity isn't settled, since in displacements as large as thermal motion's at 600 K the cubic forces are 31.6% of the harmonic ones, and we trust force constants of the lattice at rest only up to 30%. The fitted force constants give no imaginary phonon.", "Its phonons' widths are on average 10.8% of their frequencies, where we trust this perturbation theory only up to 8%. Without four-phonon scattering, whose calculated rates are unsure once they are so high, the mean width would be 6.5%. The solution itself came to 1.69 W/(m K), as a mean over directions. That and the figures below may be far off, and count as no values. In our tests, crystals that were too anharmonic mostly came out at 0.4 to 0.9 times their measured conductivities, but CuI at 4 times. The force constants were fitted to the forces in 52 randomly displaced supercells, without the long-range forces of Born charges, for which the crystal's gap in r²SCAN+U is too narrow.", "The heat capacity is 2.90 MJ/(m³ K). In displacements as large as classical thermal motion's, the cubic forces are 32% of the harmonic ones. The strongest bonds set that figure, which says little of a loosely held atom. Over all the modes, most of which carry little heat, the phonons' widths are on average 10.8% of their frequencies, and would be 6.5% without four-phonon scattering. Four-phonon collisions make 20% of the scattering of those that carry the heat.", "Half of the heat is carried by phonons below 69 cm⁻¹, and nine tenths below 226, in a spectrum that reaches 676 and whose widest gap runs from 398 to 516. Half is carried by free paths of over 5.7 nm, in modes that hold 1.1% of the heat capacity. Half is carried by phonons that are faster than 2.7 km/s, and half by those that live longer than 2.2 ps. These medians follow whichever modes still carry the heat, so more scattering can raise them.", "By frequency, in steps of 50 cm⁻¹ from zero, the shares of the heat are 35, 37, 11, 6, 2, 1, 2 and 2%, with 5% above 400. By branch, counted from the lowest at each wavevector, the first 6 carry 20, 22, 29, 1, 1 and 1%, and the other 24 together 26%.", "These are the 8 modes with the largest shares of the heat on this mesh of 729 wavevectors, each with its number of equivalent wavevectors, its frequency, speed and lifetime, and their joint share: branch 3 at q = (1/9, 1/9, 1/9), ×8, 42 cm⁻¹, 5.2 km/s, 6.5 ps, 8.7%; branch 3 at q = (1/3, 1/9, 1/9), ×24, 74 cm⁻¹, 4.4 km/s, 3.0 ps, 6.0%; branch 3 at q = (2/9, 2/9, 0), ×12, 65 cm⁻¹, 4.6 km/s, 3.5 ps, 4.3%; branch 3 at q = (2/9, 0, 0), ×6, 44 cm⁻¹, 4.7 km/s, 4.6 ps, 3.5%; branch 1 at q = (2/9, 0, 0), ×6, 29 cm⁻¹, 3.1 km/s, 9.2 ps, 3.0%; branch 2 at q = (2/9, 0, 0), ×6, 29 cm⁻¹, 3.1 km/s, 9.2 ps, 3.0%; branch 2 at q = (1/3, 1/9, 1/9), ×24, 45 cm⁻¹, 2.8 km/s, 3.4 ps, 2.8%; branch 1 at q = (1/3, 1/9, 1/9), ×24, 42 cm⁻¹, 2.9 km/s, 3.1 ps, 2.7%. The modes nearest Γ also stand for the longer waves that the mesh misses, so their shares, and those of the lowest frequencies, depend on the mesh. The four-phonon rates are sampled at random, so the lifetime and share of a mode that is scattered mostly that way can be far off.", "It would be 26% higher without four-phonon scattering, the same with one isotope of each element, and the same by relaxation times, which treat every collision as resisting the flow. Tunnelling between modes gives 27% of it, or 0.46 W/(m K), which is left out of the shares of the heat above. Our own correction for the longest sound waves, which phono3py's mesh samples poorly, gives 9% of the conductivity. In grains of 100 nm, whose walls scatter every phonon, it is 1.56 W/(m K), or 92% as much. That includes 0.46 W/(m K) of tunnelling, which was calculated again with the walls' scattering added to the modes' widths. Of the heat in those grains, tunnelling aside, half is carried below 74 cm⁻¹ and nine tenths below 289, and the lowest three branches carry 67%. Tunnelling isn't calculated again for the mean values without four-phonon scattering and with one isotope of each element, but is held at 0.46 W/(m K).", "By the fitted force constants, the lowest optical mode at Γ is 89 cm⁻¹, with 100% of its kinetic energy on O; and the lowest mode of the waves that double the cell, at L, is 78 cm⁻¹, moving the atoms mostly across the wavevector, with 51% of its kinetic energy on Ba, 34% on Ir and 14% on O. A mode can be low because its atoms are heavy, so these shares needn't show which atom is held most loosely.", "At 600 K its phonons are strongly damped. Heat then also shifts their frequencies, which is left out, and can change the value by a third or more.", "A separate calculation of its harmonic spectrum, by frozen waves, found no imaginary mode at its own wavevectors.", "The remaining notes are on the crystal's structure and ground state.", "The crystal has moments on Ir, which has no U, and in our tests on such compounds so narrow a gap in r²SCAN+U was typically a seventh of HSE06's."]}, "run_times": {"this_property": ["Drawing of randomly displaced supercells: 1 s on 4 vCPUs (AMD EPYC).", "r²SCAN+U single point, 56 runs (spin-polarised): from 24 s (40 atoms, 3×3×3 k-mesh) to 2.4 min (50 atoms, 72 k-points) on 16 vCPUs (AMD EPYC), summing to 46 min.", "phono3py and FourPhonon, phonon Boltzmann transport with three-phonon scattering and randomly sampled four-phonon processes, after a fit of force constants to given forces (10 atoms, 729 three-phonon q-points): 46 s on 16 vCPUs (AMD EPYC).", "Together these used 13 vCPU-hours."]}}